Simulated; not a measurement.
{"material": "amorphous Si₄₈B₃₀Al₂₂ oxynitride with 35% N", "family": "silicate glasses and oxynitrides", "design": {"base": "Si", "second": "Al", "second_percent": 22, "third": "B", "third_percent": 30, "fourth": null, "fourth_percent": 0, "nitrogen": 35}, "nominal_atomic_percent": {"Al": 8.87, "B": 12.09, "N": 20.89, "O": 38.8, "Si": 19.35}, "method": "The learned potential PET-MAD-S 1.6 cooled 6 melts of about 100 atoms (starting temperature 3900 to 4300 K) at 110 to 120 K/ps, with its pressure corrected to DFT's, to 45% of their starting temperature, and then to 300 K in a few ps. r²SCAN+rVV10 then relaxed each glass's atoms and volume at 0 K. Springs kept the hot anions from pairing. So fast a quench leaves more disorder than a real glass has, and the composition may really crystallise or unmix. VASP then calculated the cells in r²SCAN+rVV10 at one k-point, without spin. A cell counts as relaxed if no force is over 0.15 eV/Å. A learned potential proposes how the ions follow a strain or a field, and directions in which it slides are pinned. That can leave one cell's modulus a fifth too high. The moduli are Voigt's averages, an upper bound. Neighbours are counted within 1.32 times the cation's usual distance to its three nearest anions, and their means are over the cations. The mean bond length averages each kind of bond's median. The formation energy is from the elements' crystals and molecules, whose runs had their own cutoff and k-meshes, with no correction. The electrons' responses are plain r²SCAN's. The spectrum is of independent electrons on a finer mesh, with the empty bands raised by HSE06's shift. Tauc's line is fitted where α is 30,000 to 200,000 per cm, and no gap is given where it ends well below the cells' lowest transitions. The index is at 633 nm, from ε∞ in a finite field, with that spectrum's dispersion.", "check_against_measurements": {"summary": "Against measurements on dense films and bulk glasses of oxides and oxynitrides, this method's mean error, and its root-mean-square error in a change, were: density 1% low and 5% (45 cases); Young's modulus 18% low and 21% (29 cases); index 1% high and 3% (34 cases); dielectric constant κ 3% low and 37% (76 cases); Tauc gap 13% low and 23% (31 cases, and 1 with no value). Over amorphous materials of all sorts, they were 1% high and 2% for 50 bond lengths, and 1% high and 13% for 53 coordination numbers. No formation energy or thermal conductivity was compared.", "properties": {"density": {"bar": "met", "least_change_taken_as_resolved": "12%"}, "Young's modulus": {"bar": "missed, with an error in a change of 21% (23% among films), against a bar of 11% and 64% for predicting no change", "least_change_taken_as_resolved": "26%"}, "refractive index": {"bar": "missed, with an error in a change of 4.1% among films, against a bar of 3.5% and 19% for predicting no change", "least_change_taken_as_resolved": "7%"}, "dielectric constant κ": {"bar": "missed, with an error in a change of 37% (45% among films), against a bar of 15% and 90% for predicting no change", "least_change_taken_as_resolved": "57%"}, "Tauc gap": {"bar": "missed, with an error in a change of 23%, against a bar of 9% and 39% for predicting no change", "least_change_taken_as_resolved": "26%"}, "mean bond length": {"bar": "missed, with an error in a change of 2.7% among films, against a bar of 2% and 22% for predicting no change", "least_change_taken_as_resolved": "4%"}, "mean coordination number": {"bar": "missed, with an error in a change of 13% (15% among films), against a bar of 10% and 69% for predicting no change", "least_change_taken_as_resolved": "17%"}}}, "density_g_per_cm3": {"mean": 2.566, "standard_error": 0.053, "cells": 6}, "youngs_modulus_gpa": {"mean": 122.599, "standard_error": 6.148, "cells": 6}, "refractive_index": {"mean": 1.692, "standard_error": 0.017, "cells": 4}, "static_dielectric_constant": {"mean": 5.953, "standard_error": 0.204, "cells": 4}, "tauc_gap_ev": {"mean": 5.257, "standard_error": 0.079, "cells": 4}, "mean_coordination": {"mean": 3.797, "standard_error": 0.026, "cells": 6}, "mean_bond_length_angstrom": {"mean": 1.654, "standard_error": 0.003, "cells": 6}, "formation_energy_ev_per_atom": {"mean": -2.178, "standard_error": 0.005, "cells": 6}, "reuss_lower_bound_on_youngs_modulus_gpa": 114.121, "neighbours": {"Al": {"N": {"number": 1.377, "median_distance_angstrom": 1.887}, "O": {"number": 2.981, "median_distance_angstrom": 1.823}}, "B": {"N": {"number": 1.569, "median_distance_angstrom": 1.463}, "O": {"number": 1.444, "median_distance_angstrom": 1.377}}, "N": {"Al": {"number": 0.584, "median_distance_angstrom": 1.887}, "B": {"number": 0.904, "median_distance_angstrom": 1.463}, "Si": {"number": 1.592, "median_distance_angstrom": 1.714}}, "O": {"Al": {"number": 0.681, "median_distance_angstrom": 1.823}, "B": {"number": 0.448, "median_distance_angstrom": 1.377}, "Si": {"number": 1.155, "median_distance_angstrom": 1.634}}, "Si": {"N": {"number": 1.716, "median_distance_angstrom": 1.714}, "O": {"number": 2.31, "median_distance_angstrom": 1.634}}}, "spectrum": {"note": "Near and below the gap it includes the defect states that so fast a quench leaves.", "photon_energy_ev": [4.3, 4.8, 5.3, 5.8, 6.3, 6.8, 7.3, 7.8, 8.3], "epsilon_2": [0.0, 0.001, 0.029, 0.106, 0.29, 0.478, 0.791, 1.167, 1.541]}, "notes_on_the_results": {"remarks": ["HSE06's highest filled and lowest empty levels at Γ, which may be a defect's, lie 5.37, 4.43, 5.14, 4.93 eV apart in the cells. It puts the six levels on each side of the gap 0.96 eV further apart, on average, than r²SCAN does.", "Tauc's line is fitted to the cells' mean r²SCAN spectrum of independent electrons, raised by that much, where α is 30,000 to 200,000 cm⁻¹. α first reaches 10,000 cm⁻¹ at 5.55 eV and 100,000 cm⁻¹ at 7.00 eV.", "The cells' own indices are 1.665, 1.661, 1.711, 1.731, and those cells' mean density is 2.561 g/cm³."]}, "run_times": ["melt and quench on the learned potential PET-MAD-S 1.6 (with VASP's single points, to correct its pressure), 6 runs (97 to 102 atoms): 5,406 to 6,277 s each on 4 vCPUs (AMD EPYC).", "r²SCAN+rVV10 relaxation in VASP, 6 runs (97 to 102 atoms): 229 to 572 s each on 16 vCPUs (AMD EPYC).", "r²SCAN response to a field in VASP, 4 runs (97 to 102 atoms): 723 to 1,354 s each on 16 vCPUs (AMD EPYC, Intel Xeon).", "r²SCAN+rVV10 force constants in VASP, 4 runs (97 to 102 atoms): 238 to 685 s each on 16 vCPUs (AMD EPYC, Intel Xeon).", "r²SCAN+rVV10 elastic constants in VASP, 6 runs (97 to 102 atoms): 499 to 1,124 s each on 16 vCPUs (AMD EPYC, Intel Xeon).", "HSE06 levels in VASP, 4 runs (97 to 102 atoms): 102 to 168 s each on 16 vCPUs (AMD EPYC, Intel Xeon).", "r²SCAN optical spectrum in VASP, 4 runs (97 to 102 atoms): 252 to 519 s each on 16 vCPUs (AMD EPYC, Intel Xeon).", "r²SCAN response to a field in VASP (again, by damped steps, as the Born charges had missed their sum rule) (102 atoms): 1,699 s on 16 vCPUs (Intel Xeon)."]}